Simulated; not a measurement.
{"material": "amorphous Si₄₆Y₃₇Al₁₁La₆ oxide", "family": "silicate, aluminate and oxynitride glasses", "design": {"Al": 11, "Mg": 0, "Sr": 0, "La": 6, "Y": 37, "Sc": 0, "Ta": 0, "Ti": 0, "nitrogen": 0}, "nominal_atomic_percent": {"Si": 16.85, "Y": 13.55, "Al": 4.03, "La": 2.2, "O": 63.37}, "method": "A learned potential (a NEP fitted to r²SCAN) cooled 16 melts of about 400 atoms from 3734 K at 7 K/ps in LAMMPS. Anions were kept from pairing in the melts, and any percentage of N in the name is of the anions. The densities and neighbours are the potential's, at 300 K, over the 16 that stayed amorphous. The mean coordination counts the anions around a cation, which lie within 2.4 Å of Al, 3.2 Å of La, 2.1 Å of Si and 3 Å of Y. The neighbours are counted in the same way. The rest are means over small cells, which the potential quenched faster. r²SCAN in the DFT code relaxed the atoms without spin, in a cell whose volume the potential had set, and HSE06 was run on the result. A gap lies between a cell's highest filled and lowest empty levels at Γ, so tail and defect states count. The formation energy is from the elements' crystals and O₂ and N₂ molecules, with no correction. The quench is many orders of magnitude faster than any real melt's, and the glass has no hydrogen or pores, so a deposited film may be denser or lighter. This composition may crystallise or unmix when it is really melted.", "check_against_measurements": {"summary": "This method's density was compared with 56 measurements on bulk silicate, aluminate and oxynitride glasses, of which 23 were new after the potential's last refit. It was 4% low on average and 11% low at worst, in the only glass with Ta, and a change between two glasses was off by 3.7% (root mean square). Only one glass had Ti, and every one with nitrogen also had Mg, Sr, Sc, Y or La. The number density is the same quantity over the known mean mass, so it has the same errors. No deposited film was compared, and nor was any gap, formation energy or coordination number.", "properties": {"density": {"bar": "met", "least_change_taken_as_resolved": "8%"}, "number density": {"bar": "met", "least_change_taken_as_resolved": "8%"}}}, "density_g_per_cm3": {"mean": 3.782, "standard_error": 0.011}, "atoms_per_nm3": {"mean": 73.344, "standard_error": 0.242}, "mean_coordination": {"mean": 5.22, "standard_error": 0.013}, "formation_energy_ev_per_atom": {"mean": -3.328, "standard_error": 0.01}, "r2scan_gap_ev": {"mean": 4.569, "standard_error": 0.077}, "hse06_gap_ev": {"mean": 5.673, "standard_error": 0.08}, "each_glass_density_g_per_cm3": [3.831, 3.727, 3.848, 3.802, 3.794, 3.761, 3.754, 3.712, 3.743, 3.78, 3.873, 3.771, 3.758, 3.781, 3.765, 3.806], "neighbours": {"Al": {"O": {"number": 4.221, "distance_angstrom": 1.79}}, "La": {"O": {"number": 7.457, "distance_angstrom": 2.593}}, "Si": {"O": {"number": 4.004, "distance_angstrom": 1.635}}, "Y": {"O": {"number": 6.667, "distance_angstrom": 2.374}}}, "small_cells": {"asked": 6, "relaxed": 6, "with_hse06": 6, "whose_relaxation_ended_early": 0, "with_crystalline_order": 0}, "run_times": ["a learned potential's quench at 7 K/ps in LAMMPS, 4 melts to a run, 4 runs (399 to 404 atoms): 2,206 to 2,226 s each on 4 vCPUs (AMD EPYC).", "a learned potential's quench of 6 small cells in LAMMPS (79 atoms): 130 s on 4 vCPUs (AMD EPYC).", "r²SCAN relaxation, 6 runs (79 to 82 atoms): 41 to 88 s each on 16 vCPUs (Intel Xeon).", "r²SCAN single point, 6 runs (79 to 82 atoms): 11 to 23 s each on 16 vCPUs (Intel Xeon).", "HSE06 single point, 6 runs (79 to 82 atoms): 31 to 44 s each on 16 vCPUs (Intel Xeon)."]}